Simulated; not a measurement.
{"formula": "CsRb2AlBi2", "space_group": "Ibam", "property": "refractive index and optical absorption", "method": {"name": "r²SCAN with spin–orbit coupling, by independent particles, with the shift that would give HSE06's gap without the coupling, and without excitons, local fields or phonons", "program": "dft", "known_error": "In our tests it missed 15 measured gaps of compounds of Tl, Pb or Bi by 0.4 eV on average, mostly too low, and eight refractive indices were 4% too high."}, "notes": ["Each transition is smeared by 0.1 eV, which limits how well an onset is placed.", "The remaining notes are on the crystal's structure and ground state.", "The ground state's two gaps alone don't show whether spin–orbit coupling has inverted the bands.", "Without spin–orbit coupling, the gap in r²SCAN+rVV10 of a compound of Pb, Bi or Po can be far wider than the real one, as it is in PbTe and Bi₂Te₃.", "With spin–orbit coupling a gap in r²SCAN+rVV10 is usually too narrow, unless the bands are inverted, so it needn't be nearer the real one than the gap without."], "caution": "Some of these results are doubtful; see the notes after them.", "structure": {"cell": {"a": 9.364, "b": 15.203, "c": 7.467}, "sites": [["Cs", "4a", 0, 0, 0.25], ["Rb", "8j", 0.1898, 0.325, 0], ["Al", "4b", 0.5, 0, 0.25], ["Bi", "8j", 0.1725, 0.5927, 0]], "relaxed_in": "r²SCAN+rVV10", "starting_structure": "a calculated one from the Alexandria database"}, "values": {"refractive_index_at_long_wavelengths": 3.17, "electronic_permittivity": 10.1, "refractive_index_at_589_nm": 3.19, "refractive_index_at_589_nm_by_polarisation": {"along a": 3.26, "along b": 2.84, "along c": 3.45}, "birefringence_at_long_wavelengths": 0.194, "birefringence_at_589_nm": 0.606, "abbe_number": null, "onset_of_direct_absorption_at_1_per_μm_eV": 0.42, "onset_above_band_gap_eV": 0.02, "onset_of_direct_absorption_at_10_per_μm_eV": 1.36, "direct_absorption_at_589_nm_per_μm": 22, "efficiency_of_an_ideal_solar_cell_0.5_μm_thick_by_direct_absorption_percent": 9.0}, "ground_state": {"method": "r²SCAN+rVV10", "program": "dft", "energy_above_hull_meV_per_atom": 22, "magnetic_order": "none"}, "notes_on_the_results": {"notes": ["Every transition is moved up by 0.16 eV, which without the coupling would make the least direct gap 0.58 eV, as in HSE06. The coupling narrows r²SCAN's least direct gap by 0.17 eV, to 0.26 eV, which the shift makes 0.42 eV. It narrows r²SCAN's band gap by 0.19 eV, and the same change turns the 0.58 eV in HSE06 into 0.40 eV.", "All polarisations reach 1 per μm together, at 0.42 eV.", "Up to 7 eV, the mean ε₂, smoothed by 0.1 eV, has peaks of 9.9 at 3.1 eV and 7.0 at 4.3 eV.", "Light of 589 nm lies above the direct gap, so the index there is the real part of a complex one, which we haven't tested and which can change fast with the wavelength. The mean index rises by 0.0936 from 656 to 486 nm, for an Abbe number of 23.4, which doesn't count, since the crystal absorbs at or near those wavelengths.", "Sunlight (AM1.5G) offers 67.0 mA/cm² above the band gap of 0.40 eV, of which a film 500 nm thick on a mirror, with no reflection at its front, absorbs 64.3. With only the radiative loss of a perfect absorber with that gap, a film's efficiency would be 9.0%.", "Without the coupling, by the same functional and shift, absorption would reach 1 per μm at 0.94 eV, which is 0.36 eV above its band gap of 0.58 eV; the spread between polarisations would be 0.11 eV; at 589 nm the absorption would be 15 per μm and the index 3.17; a film's efficiency would be 14.9%.", "HSE06's own gap with the coupling is 0.29 eV, where this spectrum takes 0.40."]}, "run_times": {"this_property": ["r²SCAN single point, 2 runs (12 atoms): 6 s (3×3×3 k-mesh) and 8 s (75 k-points) on 4 vCPUs (AMD EPYC).", "r²SCAN single point with band energies (12 atoms, 48 k-points, bands at 65 k-points): 8 s on 16 vCPUs (AMD EPYC).", "r²SCAN single point with band energies, 2 runs (12 atoms, 48 k-points): 7 s (bands at 6 k-points) and 9 s (bands at 15 k-points) on 4 vCPUs (AMD EPYC).", "HSE06 single point with band energies (12 atoms, 32 k-points, bands at 4 k-points): 23 s on 32 vCPUs (Intel Xeon).", "r²SCAN+SOC single point with band energies (12 atoms, 32 k-points, with a search for the band edges over many further k-points): 14 s on 16 vCPUs (AMD EPYC).", "r²SCAN+SOC ground state and band symmetries (12 atoms, 4×4×4 k-mesh): 52 s on 16 vCPUs (AMD EPYC).", "r²SCAN+SOC single point with independent-particle optics (12 atoms, 135 k-points, 1,080-point k-mesh for the optics, 296 bands): 19 min on 16 vCPUs (Intel Xeon).", "r²SCAN single point with independent-particle optics (12 atoms, 135 k-points, 1,080-point k-mesh for the optics, 148 bands): 2.0 min on 16 vCPUs (Intel Xeon).", "r²SCAN single point with independent-particle optics (12 atoms, 72 k-points, 36-point k-mesh for the optics, 148 bands, k·p interpolation between the k-points): 72 s on 4 vCPUs (AMD EPYC).", "Together these used 6.2 vCPU-hours."]}}